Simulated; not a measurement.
{"formula": "CaCO3", "space_group": "R-3c", "property": "relaxed structure and ground state", "method": {"name": "PBE0", "program": "dft", "in_general": "The crystal is relaxed with density functional theory in a plane-wave PAW code, using PBE0, a hybrid functional with a quarter of exact exchange, with spin. DFT starts from a learned potential's guess (PET-MAD or PET-OMat) where that lies near the starting structure, and from the starting structure too where the guess goes far. A few collinear magnetic orders are tried wherever a moment survives, and the relaxation keeps the starting symmetry unless such an order lowers it. All this is at 0 K, for perfectly ordered crystals, without zero-point energy, spin–orbit coupling, a Hubbard U or long-range dispersion forces. Here r²SCAN relaxes each crystal first and searches its magnetic orders. PBE0 then relaxes it again on a coarser k-mesh, and its energy is corrected to the usual mesh by the change that r²SCAN shows between the two. In HSE06, where we tested it, that leaves an error of about 2 meV per atom in an insulator, and up to 20 in a metal. Where both functionals give a crystal no moments and a gap of over 0.15 eV, and r²SCAN shows that the coarser mesh displaces its structure, that is corrected in the same way."}, "values": {"volume_Å3_per_atom": 12.38, "density_g_per_cm3": 2.68, "formation_energy_eV_per_atom": -2.361, "band_gap_eV": 7.9, "least_direct_gap_eV": 8.15, "magnetic_order": "none"}, "structure": {"cell": {"a": 5.002, "c": 17.146}, "sites": [["Ca", "6b", 0, 0, 0], ["C", "6a", 0, 0, 0.25], ["O", "18e", 0.256, 0, 0.25]], "relaxed_in": "PBE0", "starting_structure": "a measured one from the Crystallography Open Database", "before_relaxation": {"space_group": "R-3c", "cell": {"a": 4.988, "c": 17.061}, "sites": [["Ca", "6b", 0, 0, 0], ["C", "6a", 0, 0, 0.25], ["O", "18e", 0.2567, 0, 0.25]]}}, "measured": ["Measured at 297 K: a = 4.988 Å and c = 17.061 Å (Markgraf and Reeder, American Mineralogist 70, 590, 1985; COD 9000965). The relaxed volume is 1.1% larger. In the measured cell, the relaxed fractional coordinates put every atom within 0.01 Å of its measured place."], "notes_on_the_results": {"notes": ["Relaxed CaCO₃: space group R-3c, 10 atoms in the primitive cell, 12.38 Å³ per atom, 2.68 g/cm³", "Neighbours: Ca has 6 O at 2.37 Å [CaO₆ octahedron]. C has 3 O at 1.28 Å. O has 1 C at 1.28 Å and 2 Ca at 2.37 Å.", "Formation energy: −2.361 eV per atom, from fcc Ca (space group Fm-3m), graphite (space group P6_3/mmc) and O₂ molecules.", "Magnetism: no moments.", "r²SCAN had relaxed the crystal to 12.26 Å³ per atom.", "Band gap (PBE0): 7.90 eV, indirect, from the zone-boundary point k = (0, 0.5, 1) to a point near k = (0, 0, 1.07). The least direct gap is 8.15 eV, at the zone-boundary point k = (0, 0.5, 1). On this structure r²SCAN's gap is 5.80 eV, and its least direct gap is 5.95 eV. Here k is in the reciprocal axes of the conventional cell."]}, "run_times": {"this_calculation": ["r²SCAN single point, 4 runs (10 atoms): from 1 s (25 k-points) to 8 s (108 k-points, spin-polarised) on 4 vCPUs (AMD EPYC), summing to 18 s.", "r²SCAN relaxation (10 atoms, 108 k-points, 4 steps): 7 s on 4 vCPUs (AMD EPYC).", "PBE0 relaxation (10 atoms, 25 k-points, 4 steps): 25 s on 16 vCPUs (AMD EPYC).", "r²SCAN single point with band energies, 2 runs (10 atoms, 108 k-points): 4 s (bands at 66 k-points) and 4 s (bands at 18 k-points) on 4 vCPUs (AMD EPYC).", "PBE0 single point with band energies (10 atoms, 50 k-points, bands at 3 k-points): 11 s on 16 vCPUs (AMD EPYC).", "Together these used 12 vCPU-minutes."]}}